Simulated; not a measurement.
{"formula": "C9H4N3OSTl", "space_group": "P2_1/c", "property": "orbital make-up of the electronic states", "method": {"name": "r²SCAN+rVV10, with Löwdin's projections of the states", "program": "our DFT code", "known_error": "In our tests on 61 crystals, our DFT code and VASP agreed within 0.05 eV on a centre and 1 point on a share nine times in ten, but another choice of orbitals often changes a share by 10 to 60% of itself, and typically moves a centre by 0.1 eV, or by 0.3 for an early metal's d and 0.7 for a metal's p."}, "notes": ["Our DFT code projects the states on free atoms' orbitals, made orthogonal by Löwdin's method, and our own script averages over energy, so counts and shares are approximate.", "A shell's centre is the mean energy of the middle 80% of its filled states, over all its element's atoms, and its marks are the means around their 10% and 90% points. Its count includes its share of the bonds, so a formally empty shell has one too.", "Energies are from the valence-band top, and states are counted down to −12 eV, or −17 for Tl 6s. A shell may have gaps between its marks, so its centre is a mean and needn't be a level. Weight in a distant band can pull a mark far out, and the centre too.", "The shares of the highest filled and the lowest empty state are means over any states that are degenerate with them. Those within 0.3 eV can differ, since a flatter band nearby can outweigh that state.", "The rest of the states lies in shells that aren't named, such as most elements' outer s, or in no orbital, as between the atoms.", "These states are calculated without spin–orbit coupling, which would split Tl 6p.", "The remaining notes are on the crystal's structure and ground state.", "The gap in r²SCAN+rVV10 is typically 20 to 30% too narrow, by our tests."], "caution": "Some of these results are doubtful; see the notes after them.", "structure": {"cell": {"a": 14.817, "b": 4.201, "c": 15.276, "beta": 88.3}, "sites": [["Tl", "4e", 0.0962, 0.1925, 0.0961], ["C", "4e", 0.0891, 0.0544, 0.3288], ["C", "4e", 0.1546, 0.6732, 0.8518], ["C", "4e", 0.2224, 0.7155, 0.2899], ["C", "4e", 0.2932, 0.61, 0.164], ["C", "4e", 0.3105, 0.6033, 0.0736], ["C", "4e", 0.3505, 0.0586, 0.7199], ["C", "4e", 0.384, 0.0686, 0.5412], ["C", "4e", 0.4243, 0.2307, 0.6873], ["C", "4e", 0.4406, 0.233, 0.5974], ["O", "4e", 0.083, 0.7275, 0.9817], ["N", "4e", 0.0325, 0.2408, 0.3196], ["N", "4e", 0.1498, 0.6926, 0.4302], ["N", "4e", 0.2219, 0.736, 0.7057], ["H", "4e", 0.2673, 0.7336, 0.03], ["H", "4e", 0.3979, 0.0754, 0.4712], ["H", "4e", 0.4671, 0.1376, 0.2308], ["H", "4e", 0.4974, 0.1327, 0.0706], ["S", "4e", 0.3118, 0.0176, 0.8275]], "relaxed_in": "r²SCAN+rVV10", "starting_structure": "a measured one from the Crystallography Open Database"}, "values": {"filled_shells": {"Tl 6s": {"electrons_per_atom": 1.9, "centre_eV": -3.12, "lower_mark_eV": -5.8, "upper_mark_eV": -1.1}, "Tl 6p": {"electrons_per_atom": 0.5, "centre_eV": -3.57, "lower_mark_eV": -7.1, "upper_mark_eV": -0.2}, "C 2p": {"electrons_per_atom": 2.6, "centre_eV": -5.24, "lower_mark_eV": -9.9, "upper_mark_eV": -1.3}, "O 2p": {"electrons_per_atom": 4.4, "centre_eV": -3.64, "lower_mark_eV": -7.7, "upper_mark_eV": -0.1}, "N 2p": {"electrons_per_atom": 3.3, "centre_eV": -4.27, "lower_mark_eV": -7.6, "upper_mark_eV": -1.1}, "H 1s": {"electrons_per_atom": 0.7, "centre_eV": -6.18, "lower_mark_eV": -10.1, "upper_mark_eV": -3.6}, "S 3p": {"electrons_per_atom": 3.8, "centre_eV": -3.85, "lower_mark_eV": -7.8, "upper_mark_eV": -1.0}}, "shares_within_0.3_eV_of_the_valence_band_top_percent": {"O 2p": 41, "N 2p": 21, "C 2p": 20, "Tl 6s": 6, "Tl 6p": 3, "S 3p": 2, "the rest": 7}, "shares_within_0.3_eV_of_the_conduction_band_bottom_percent": {"N 2p": 48, "C 2p": 26, "O 2p": 15, "Tl 6p": 4, "S 3p": 3, "the rest": 3}, "shares_of_the_highest_filled_state_percent": {"O 2p": 51, "N 2p": 21, "Tl 6s": 8, "C 2p": 7, "Tl 6p": 4, "the rest": 9}, "shares_of_the_lowest_empty_state_percent": {"N 2p": 52, "C 2p": 24, "O 2p": 15, "Tl 6p": 5, "S 3p": 1, "the rest": 3}}, "ground_state": {"method": "r²SCAN+rVV10", "program": "our DFT code", "energy_above_hull_meV_per_atom": 364, "magnetic_order": "none"}, "notes_on_the_results": {"notes": ["What a shell has below the lowest energy that is counted, as in the 2s bands of N, O and F, is left out, so its count can be short. That limit may run through a band here, so the marks and centres of H 1s may depend on it."]}, "run_times": {"this_property": ["Our DFT code, r²SCAN+rVV10 single point with density of states (76 atoms, 54 k-points, 208-point k-mesh for the density of states): 3.6 min on 16 vCPUs (AMD EPYC)."]}}